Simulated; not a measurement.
{"formula": "BaMg2FeH8", "space_group": "P-3m1", "property": "Seebeck coefficient against doping and temperature", "of": {"carriers": "electrons"}, "method": {"name": "Boltzmann equation at a constant relaxation time, on HSE06's bands with spin–orbit coupling, as our own script fitted them to its levels and r²SCAN's", "program": "The DFT code and BoltzTraP2 26.3.1", "known_error": "In our only tests with gaps over 1 eV in r²SCAN, on three oxides and TiCoSb, whose gaps reach 2.2 eV, it fell short of all 14 measured coefficients, typically by a third."}, "notes": ["BoltzTraP2 interpolated the bands from 106 k-points that symmetry leaves distinct, and misses further points near the edges by about 1 meV.", "Each mass is that of one parabolic band with as many electrons and the same conductivity or Seebeck coefficient.", "The values without an axis are for grains of all orientations side by side.", "While one sign of carrier conducts, the coefficient depends on how the relaxation time changes with energy, and not on its length. The second set of values has scattering in proportion to the density of states, which in doped crystals missed measurements by more, nearly always falling short, and sometimes had the wrong sign.", "The highest power factor is sought among the dopings of 10¹⁷ to 10²¹ per cm³ that give the coefficient the carriers' own sign, and leave the Fermi level within 0.5 eV of the gap.", "Doping only moves the Fermi level in the static crystal's bands, which is crude at 10²¹ per cm³. Phonon drag and polarons are left out, and whether the crystal can be so doped or so heated isn't calculated.", "The remaining notes are on the crystal's structure and ground state.", "The gap in r²SCAN is typically 20 to 30% too narrow, by our tests."], "structure": {"cell": {"a": 4.533, "c": 6.911}, "sites": [["Ba", "1a", 0, 0, 0], ["Mg", "2d", "1/3", "2/3", 0.389], ["Fe", "1b", 0, 0, 0.5], ["H", "2d", "1/3", "2/3", 0.1125], ["H", "6i", 0.1598, 0.8402, 0.6353]], "relaxed_in": "r²SCAN", "starting_structure": "a calculated one from the Materials Project"}, "values": {"net_doping_per_cm3": [1e+18, 1e+19, 1e+20, 1e+21], "seebeck_coefficient_microvolt_per_K": {"300 K": [-562, -365, -178, -52], "600 K": [-652, -454, -260, -95], "900 K": [-702, -504, -308, -128]}, "seebeck_coefficient_with_scattering_by_density_of_states_microvolt_per_K": {"300 K": [-514, -318, -139, -34], "600 K": [-605, -408, -216, -65], "900 K": [-656, -458, -264, -93]}, "seebeck_coefficient_by_axis_microvolt_per_K": {"a": {"300 K": [-562, -364, -177, -52], "600 K": [-651, -453, -259, -93], "900 K": [-700, -502, -305, -123]}, "c": {"300 K": [-563, -366, -179, -52], "600 K": [-654, -456, -262, -98], "900 K": [-707, -509, -313, -136]}}, "conductivity_over_relaxation_time_1e18_per_ohm_m_s": {"300 K": [0.036, 0.36, 3.6, 35], "600 K": [0.035, 0.35, 3.5, 34], "900 K": [0.035, 0.35, 3.5, 33]}, "conductivity_over_relaxation_time_by_axis_1e18_per_ohm_m_s": {"a": {"300 K": [0.034, 0.34, 3.4, 32], "600 K": [0.033, 0.33, 3.3, 32], "900 K": [0.032, 0.32, 3.2, 31]}, "c": {"300 K": [0.04, 0.4, 4.0, 40], "600 K": [0.04, 0.4, 4.0, 39], "900 K": [0.04, 0.4, 4.0, 39]}}, "fermi_level_above_the_conduction_band_bottom_eV": {"300 K": [-0.1, -0.04, 0.03, 0.21], "600 K": [-0.26, -0.14, -0.01, 0.2], "900 K": [-0.44, -0.26, -0.08, 0.18]}, "conductivity_mass_in_electron_masses": {"300 K": [0.79, 0.79, 0.79, 0.81], "600 K": [0.8, 0.8, 0.8, 0.82], "900 K": [0.81, 0.81, 0.82, 0.84]}, "seebeck_mass_in_electron_masses": {"300 K": [1.7, 1.7, 1.7, 1.7], "600 K": [1.7, 1.7, 1.7, 1.7], "900 K": [1.7, 1.7, 1.7, 1.6]}, "highest_power_factor_over_relaxation_time_1e10_W_per_m_K2_s": {"300 K": 12, "600 K": 33, "900 K": 56}, "doping_at_that_power_factor_per_cm3": {"300 K": 2e+20, "600 K": 5e+20, "900 K": 7e+20}, "seebeck_coefficient_at_that_power_factor_microvolt_per_K": {"300 K": -130, "600 K": -135, "900 K": -150}, "gap_of_these_bands_eV": 3.5}, "ground_state": {"method": "r²SCAN", "program": "dft", "energy_above_hull_meV_per_atom": 0, "magnetic_order": "none"}, "notes_on_the_results": {"notes": ["The bands are r²SCAN's, corrected by a fit to HSE06's own levels at 77 k-points. Near the edges the fit misses a point that is left out of it by about 8 meV, on average.", "The bands have a gap of 3.50 eV, against a gap of 1.92 eV in r²SCAN with spin–orbit coupling.", "Within 0.3 eV of their bottom, the conduction bands have minima at M (3 valleys). Valleys with a barrier of under 15 meV between them count as one."]}, "run_times": {"this_property": ["r²SCAN+SOC single point with band energies, 4 runs (12 atoms, 100 k-points): from 8 s (bands at 9 k-points) to 23 s (bands at 91 k-points) on 16 vCPUs (Intel Xeon), summing to 53 s.", "Gaussian-process model of a hybrid's correction to the bands, 4 runs: 1 s each on 4 vCPUs (AMD EPYC), summing to 4 s.", "HSE06+SOC single point with band energies, 3 runs (12 atoms, 48 k-points, light settings): from 86 s (bands at 28 k-points) to 96 s (bands at 20 k-points) on 16 vCPUs (Intel Xeon), summing to 4.6 min.", "BoltzTraP2, band interpolation and Boltzmann transport (12 atoms, 6 bands, 106 irreducible k-points): 5 s on 4 vCPUs (AMD EPYC).", "BoltzTraP2, band interpolation and search for valleys (12 atoms, 6 bands, 106 irreducible k-points): 3 s on 4 vCPUs (AMD EPYC).", "Together these used 88 vCPU-minutes."]}}